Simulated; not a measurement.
{"formula": "Ca2LaSbO6", "space_group": "P2_1/c", "property": "large polarons", "method": {"name": "r²SCAN, by Fröhlich's model and Feynman's solution of it, from the band masses, the Born charges and the vibrations at Γ", "program": "dft", "known_error": "In our tests on six simple semiconductors and halides, the electrons' coupling lay within 20% of the value that follows from measurements in five (listed by Devreese, arXiv:cond-mat/0004497) and was half of it in CuCl (whose measured phonon we took from memory), and holes, edges of d or f bands and compounds of Pb, Bi or Po weren't tested."}, "notes": ["Spin–orbit coupling is left out. Where an edge is made of the levels of Sb, other than s levels, it can change that carrier's mass severalfold, and the other values change with the mass.", "Masses are in electron masses, at the polar phonons' energy from each band edge, and α is the Fröhlich coupling. The model leaves out short-range forces, which can trap a carrier whatever its α.", "Here k is in the reciprocal vectors of the cell that is given.", "The remaining notes are on the crystal's structure and ground state.", "A real form can lie above another if it is made at high pressure or temperature. DFT can also misrank two forms, as r²SCAN puts rutile above anatase, and hcp Co above bcc.", "The gap in r²SCAN is typically 20 to 30% too narrow, by our tests."], "caution": "Some of these results are doubtful; see the notes after them.", "structure": {"cell": {"a": 5.67, "b": 5.984, "c": 10.044, "beta": 124.73}, "sites": [["Ca", "4e", 0.2497, 0.0488, 0.737], ["La", "2a", 0, 0, 0], ["Sb", "2d", 0.5, 0, 0.5], ["O", "4e", 0.1551, 0.0756, 0.278], ["O", "4e", 0.2553, 0.6708, 0.046], ["O", "4e", 0.4191, 0.2249, 0.0838]], "relaxed_in": "r²SCAN", "starting_structure": "a calculated one from the Materials Project"}, "values": {"electron_frohlich_coupling": 3.69, "electron_polaron_binding_meV": 201, "electron_polaron_mass_m_e": 2.1, "hole_frohlich_coupling": 5.69, "hole_polaron_binding_meV": null, "hole_polaron_mass_m_e": null, "mean_longitudinal_polar_phonon_meV": 51}, "ground_state": {"method": "r²SCAN", "program": "dft", "energy_above_hull_meV_per_atom": 64, "magnetic_order": "none"}, "notes_on_the_results": {"notes": ["ε∞ is 3.80 and ε₀ is 31.9, and 1/ε∞ − 1/ε₀, as a mean over directions, is 0.227. The longitudinal polar modes that screen most lie between 17 and 87 meV. One mean stands for them only roughly.", "Electrons, at Γ: the conductivity mass is 0.88, and α uses ⟨√m⟩² = 0.89. Summed over the polar modes, α is 3.69, and with a mean phonon of 52 meV the length √(ħ/2mω) is 9.1 Å. The polaron is bound by 201 meV, and its mass is 2.1.", "Holes, at the zone-boundary point k = (0.5, 0, −1): the conductivity mass is 1.9, and α uses ⟨√m⟩² = 2.2. Summed over the polar modes, α is 5.69, and with a mean phonon of 52 meV the length √(ħ/2mω) is 5.8 Å. The polaron is bound by 329 meV, and its mass is 21. With the band's anisotropy, the coupling is taken to add to the polaron's mass as α = 6.64 would in a round band. By direction and band, the masses run from about 1.1 to 4.2 or more, so one mass stands for them only roughly. The polaron's binding and mass count as no value, since so strongly coupled a carrier may well trap itself and hop, which a large polaron's model doesn't describe. Another valley at the zone-boundary point k = (0, 0.5, 0.5), 0.10 eV further from the gap, is left out.", "The remaining notes are on the crystal's structure and ground state.", "The crystal lies 64 meV per atom above another structure of this formula, one from the Materials Project in space group Pc."]}, "run_times": {"this_property": ["r²SCAN DFPT Γ-point phonons, permittivity and Born charges with their ground state (20 atoms, 36 k-points, further k-points of its own for the field's response): 47 s on 16 vCPUs (AMD EPYC).", "r²SCAN single point with band energies, 2 runs (20 atoms, 36 k-points, bands at 105 k-points): 14 to 16 s each on 16 vCPUs (AMD EPYC).", "r²SCAN single point with band energies, 5 runs (20 atoms, 36 k-points): from 11 s (bands at 5 k-points) to 15 s (bands at 15 k-points) on 4 vCPUs (AMD EPYC), summing to 64 s.", "Together these used 25 vCPU-minutes."]}}